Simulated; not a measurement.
{"formula": "GaSe", "space_group": "P6_3mc", "property": "band gap", "method": {"name": "HSE06, without phonons or spin–orbit coupling, but for the values that name the coupling", "program": "dft", "known_error": "In our tests on 150 semiconductors to which it gave 1 to 4 eV, HSE06 missed the measured gap by 0.3 eV on average, and was up to about 1 eV too narrow in ionic ones."}, "values": {"band_gap_eV": 1.87, "gap_type": "direct", "valence_top_at": "Γ", "conduction_bottom_at": "Γ", "least_direct_gap_eV": 1.87, "band_gap_with_spin_orbit_eV": 1.85}, "measured": ["Measured on GaSe (P63mc): band gap 2.3 eV (film, 3 layers, 77 K, scanning tunnelling spectroscopy).", "Measured on GaSe (P63mc): band gap 3.5 eV (film, 1 layer, 77 K, scanning tunnelling spectroscopy)."], "structure": {"cell": {"a": 3.755, "c": 32.187}, "sites": [["Ga", "2a", 0, 0, 0], ["Ga", "2a", 0, 0, 0.0755], ["Ga", "2b", "1/3", "2/3", 0.2496], ["Ga", "2b", "1/3", "2/3", 0.3252], ["Se", "2a", 0, 0, 0.2137], ["Se", "2a", 0, 0, 0.3611], ["Se", "2b", "1/3", "2/3", 0.464], ["Se", "2b", "1/3", "2/3", 0.6115]], "relaxed_in": "r²SCAN+rVV10", "starting_structure": "a measured one from the Crystallography Open Database"}, "ground_state": {"method": "r²SCAN+rVV10", "program": "dft", "energy_above_hull_meV_per_atom": 0, "band_gap_eV": 1.45, "magnetic_order": "none"}, "notes_on_the_results": {"notes": ["The gap with spin–orbit coupling is HSE06's, less the 0.02 eV that the coupling takes from the gap in r²SCAN on this structure."]}, "run_times": {"this_property": ["HSE06 single point with band energies (16 atoms, 49 k-points, bands at 3 k-points): 1.9 min on 16 vCPUs (AMD EPYC).", "r²SCAN single point, 2 runs (16 atoms): 7 s (36 k-points) and 43 s (200 k-points) on 4 vCPUs (AMD EPYC).", "r²SCAN single point with band energies (16 atoms, 36 k-points, bands at 42 k-points): 18 s on 16 vCPUs (AMD EPYC).", "r²SCAN single point with band energies (16 atoms, 36 k-points, bands at 3 k-points): 11 s on 4 vCPUs (AMD EPYC).", "r²SCAN+SOC single point with band energies (16 atoms, 36 k-points, with a search for the band edges): 7.5 min on 16 vCPUs (AMD EPYC).", "Together these used 2.7 vCPU-hours.", "Of these, the runs added for a study of the band edges with spin–orbit coupling used 2.1 vCPU-hours."]}}